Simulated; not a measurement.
{"formula": "La3Co2In4", "space_group": "P-6", "property": "relaxed structure and formation energy", "method": {"name": "r²SCAN", "program": "dft", "known_error": "On magnetic metals in our tests, it missed measured formation enthalpies by 0.08 eV per atom and volumes by 2% on average. Its competing phases and elements may have used any of our builds. Put on one zero, their energies agreed within 0.13 meV per atom in nine of ten, but about one magnetic run in fifty ended in another state."}, "notes": ["A learned potential took the relaxation's first steps, and DFT finished it. No distortion of lower symmetry was looked for, except any that an order of spins or orbitals brings, so the crystal may be unstable against one.", "The hull is built from a list of measured and predicted phases of these elements, in the same method. Most of those were relaxed by a learned potential and then loosely by DFT, which in a few left the potential's cell as it was.", "In our tests the cohesive energies of 22 transition metals missed by 0.4 eV per atom on average, and a compound carries its elements' errors in proportion.", "The states at the Fermi level are averaged over about 0.1 eV.", "A label such as Co1 counts that element's sites, in the structure's order.", "The formation energy is relative to double hcp La, ferromagnetic fcc Co (lower in r²SCAN than its usual form) and tetragonal In.", "Our list of phases has no other structure of this formula, so none was compared.", "r²SCAN puts the magnetic metals Cr, Fe and Co too low in energy beside many of their compounds, so one that has been made can seem unstable, most of all where that element is among its competing phases. In our tests, the formation energies of CoSb, Co₂P, Zr₂Co, HfCo₂, FeGe, FeSi and Cr₃Si lay about 0.1 to 0.2 eV per atom above measured ones, but those of Pt's alloys with Cr or Fe (CrPt₃, FePt, FePt₃ and Fe₃Pt) lay about as far below.", "r²SCAN can give a metal moments that are too large, or that the real one lacks, and can choose the wrong order."], "caution": "Some of these results are doubtful; see the notes after them.", "structure": {"cell": {"a": 8.066, "c": 3.951}, "sites": [["La", "3j", 0.0315, 0.427, 0], ["Co", "1a", 0, 0, 0], ["Co", "1d", "1/3", "2/3", 0.5], ["In", "1f", "2/3", "1/3", 0.5], ["In", "3k", 0.2428, 0.2444, 0.5]], "relaxed_in": "r²SCAN", "before_relaxation": {"source": "a guess, made by putting other elements into another crystal's structure, and relaxing or resizing it with learned potentials", "space_group": "P-6", "cell": {"a": 8.075, "c": 3.978}, "sites": [["La", "3j", 0.0319, 0.4218, 0], ["Co", "1a", 0, 0, 0], ["Co", "1d", "1/3", "2/3", 0.5], ["In", "1f", "2/3", "1/3", 0.5], ["In", "3k", 0.2429, 0.2416, 0.5]]}}, "values": {"formation_energy_eV_per_atom": -0.381, "energy_above_hull_meV_per_atom": 144, "cohesive_energy_eV_per_atom": 3.81, "band_gap_eV": 0.0, "states_at_fermi_level_per_eV_per_atom": 0.3, "unenhanced_sommerfeld_coefficient_mJ_per_K2_per_mol_of_atoms": 0.71, "density_g_per_cm3": 7.41, "volume_Å3_per_atom": 24.74, "magnetic_order": "antiferromagnetic", "kind_of_order_is_decided_in_this_method": true, "net_moment_μB_per_formula_unit": 0.0, "dimensions_of_bonding": 3, "is_polar": false, "nearest_neighbours_Å": {"Co–In": 2.79, "La–Co": 2.98, "In–In": 3.12}, "neighbours": {"La": "3 Co (2 at 2.98 and 1 at 3.32 Å), 8 In at 3.30 to 3.62 Å and 4 La (2 at 3.86 and 2 at 3.95 Å)", "Co1": "6 In at 2.79 Å and 3 La at 3.32 Å", "Co2": "6 La at 2.98 Å and 3 In at 3.11 Å", "In1": "3 In at 3.12 Å and 6 La at 3.30 Å", "In2": "3 Co (2 at 2.79 and 1 at 3.11 Å), 3 In (1 at 3.12 and 2 at 3.40 Å) and 6 La (2 at 3.39, 2 at 3.42 and 2 at 3.62 Å)"}, "shortest_distances_of_other_pairs_Å": {"Co–Co": 3.95}, "lowest_mixture_of_other_formulas": [{"formula": "La3In5", "space_group": "Cmcm", "share_of_atoms": 0.444, "formation_energy_eV_per_atom": -0.686, "structure_is_by_analogy": true}, {"formula": "LaIn", "space_group": "I4/mmm", "share_of_atoms": 0.333, "formation_energy_eV_per_atom": -0.66, "structure_is_from": "our own calculations"}, {"formula": "Co", "share_of_atoms": 0.222}], "energy_above_that_mixture_meV_per_atom": 144}, "notes_on_the_results": {"notes": ["The relaxed crystal is itself among the listed phases, one built by analogy with a form of Dy₃Co₂In₄.", "In its magnetic order, a distortion shifts atoms by up to 0.02 Å, which is averaged out in the structure that is given."]}, "run_times": {"relaxation_and_ground_state": ["The learned potential PET-OMat, first guess at the structure, which DFT may not use (9 atoms): 9 s on 4 vCPUs (AMD EPYC).", "r²SCAN single point, 2 runs (9 atoms): 17 s (54 k-points, spin-polarised) and 19 s (250 k-points, light settings) on 4 vCPUs.", "r²SCAN single point, 4 runs (18 atoms, spin-polarised): from 87 s to 3.5 min (both of those: 180 k-points, light settings) on 16 vCPUs, summing to 9.3 min.", "r²SCAN relaxation, 2 runs (9 atoms, 250 k-points, spin-polarised): 3.0 min (7 steps) and 3.1 min (5 steps) on 16 vCPUs (AMD EPYC).", "r²SCAN single point, 2 runs (9 atoms, spin-polarised): 55 s (250 k-points, light settings) and 1.7 min (54 k-points) on 4 vCPUs (Intel Xeon).", "r²SCAN single point, 4 runs (spin-polarised): from 29 s (9 atoms, 360 k-points, light settings) to 80 s (9 atoms, 468 k-points) on 16 vCPUs, summing to 3.3 min.", "r²SCAN relaxation (18 atoms, 84 k-points, spin-polarised, 6 steps): 2.8 min on 16 vCPUs (AMD EPYC).", "r²SCAN single point with band energies (18 atoms, 198 k-points, bands at 136 k-points, spin-polarised): 2.1 min on 16 vCPUs (AMD EPYC).", "Together these used 6.5 vCPU-hours."]}}